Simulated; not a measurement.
{"formula": "Na5SnAs3", "space_group": "P2_1/c", "property": "Mössbauer parameters", "of": {"nucleus": "119Sn"}, "method": {"name": "r²SCAN", "program": "dft", "known_error": "In our tests its isomer shifts missed 27 measured ones by 0.12 mm/s on average, and its splittings were typically a quarter off, and too large for tin(II)."}, "notes": ["The parameters are for atoms at rest. Velocities are for the γ ray of 23.87 keV. The splitting has the sign of eQVzz, for the excited level's tabulated quadrupole moment Q of −132 mb (Stone, IAEA, INDC(NDS)-0833, 2021).", "The isomer shift is against CaSnO₃ or SnO₂, from the density at the nucleus by a straight line that is fitted to the measured shifts of 27 sites. How well it ranks similar crystals hasn't been tested.", "Spin–orbit coupling is left out, which can move the gradients at and beside Sn. In our tests it moved some heavy elements' by next to nothing, and Bi's in Bi₂Se₃ by over half."], "structure": {"cell": {"a": 8.521, "b": 7.607, "c": 16.002, "beta": 121.66}, "sites": [["Na", "4e", 0.0059, 0.1604, 0.0821], ["Na", "4e", 0.0917, 0.0043, 0.7595], ["Na", "4e", 0.2544, 0.5225, 0.0872], ["Na", "4e", 0.3147, 0.6415, 0.7432], ["Na", "4e", 0.4104, 0.0393, 0.0886], ["Sn", "4e", 0.3379, 0.1471, 0.4098], ["As", "4e", 0.0587, 0.2317, 0.9171], ["As", "4e", 0.3326, 0.7064, 0.9288], ["As", "4e", 0.3616, 0.2466, 0.2612]], "relaxed_in": "r²SCAN", "starting_structure": "a measured one from the Crystallography Open Database"}, "values": {"sites": {"Sn": {"isomer_shift_mm_per_s": 1.69, "quadrupole_splitting_mm_per_s": 0.57, "Vzz_1e21_V_per_m2": -6.43, "asymmetry": 0.62, "Vzz_axis": "at 29° to its shortest bond (to As)"}}}, "ground_state": {"method": "r²SCAN", "program": "dft", "energy_above_hull_meV_per_atom": 0, "magnetic_order": "none"}, "notes_on_the_results": {"notes": ["By Löwdin's projections, Sn's valence shell holds 1.29 s and 2.38 p electrons, of which the p orbital along the axis of Vzz holds 0.81 electrons, and the two across it 0.78 each on average. These counts move charge from anions to cations, so they compare only between sites with like neighbours, and to about 0.03 electron. In our tests an imbalance of under 0.2 electron followed the gradient poorly. In a few test crystals an s electron was worth about +3.6 mm/s of shift, and a p electron −0.4.", "The remaining notes are on the crystal's structure and ground state.", "At its size, the gap in r²SCAN is typically 20 to 40% too narrow, by our tests, and can be under half the real one."]}, "run_times": {"this_property": ["r²SCAN single point with electric field gradients (36 atoms, 48 k-points): 25 s on 16 vCPUs (AMD EPYC).", "r²SCAN single point (36 atoms, 48 k-points): 42 s on 16 vCPUs (AMD EPYC).", "Together these used 18 vCPU-minutes."]}}